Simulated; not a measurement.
{"formula": "Pb2UO2(PO4)2", "space_group": "P-1", "property": "vacancy", "of": {"defect": "P vacancy", "site": ["P", "2i", 0.1329, 0.9663, 0.1823], "charge": 0}, "method": {"name": "r²SCAN supercell, relaxed in a fixed cell", "program": "dft", "known_error": "In 25 pure metals the vacancy's energy was 0.3 eV from the measured one on average and up to 1.1 eV off, and five vacancies other than O's in compounds with a gap were 0.2 to 1.1 eV too low; no alloy or metallic compound was checked, and of magnetic compounds only two oxides, whose O vacancies were 0.3 and 0.9 eV too high."}, "notes": ["It is in a supercell of 90 atoms that repeats every 10.3 Å.", "In the compound the chemical potential of P is at most its element's, and wherever it is lower, the vacancy costs less by as much.", "Only the neutral defect was calculated, though in a crystal with a gap a charged one may cost less.", "An element's sites are numbered in the order in which the structure lists them.", "The values leave out spin–orbit coupling.", "The remaining notes are on the crystal's structure and ground state.", "Where empty 5f levels set the gap, that in r²SCAN can be far narrower than a hybrid functional's, and we haven't tested it against measurement.", "With spin–orbit coupling a gap in r²SCAN is usually too narrow, so it needn't be nearer the real one than the gap without."], "values": {"formation_energy_with_its_atom_put_in_its_element_eV": 11.28, "the_same_with_no_atom_moved_eV": 16.36, "element_as": "black P (space group Cmce; measured enthalpies usually start from red P or else from white P, which lies higher)", "change_of_net_moment_muB": 1.0}, "structure": {"cell": {"a": 6.682, "b": 6.873, "c": 10.485, "alpha": 86.09, "beta": 78.15, "gamma": 81.61}, "sites": [["Pb", "2i", 0.233, 0.45, 0.2274], ["Pb", "2i", 0.2259, 0.7993, 0.548], ["U", "2i", 0.3856, 0.1164, 0.8395], ["P", "2i", 0.1329, 0.9663, 0.1823], ["P", "2i", 0.2208, 0.3165, 0.5501], ["O", "2i", 0.0345, 0.1399, 0.851], ["O", "2i", 0.0436, 0.1601, 0.2475], ["O", "2i", 0.0923, 0.1637, 0.5205], ["O", "2i", 0.0876, 0.4829, 0.6329], ["O", "2i", 0.2651, 0.8273, 0.2659], ["O", "2i", 0.2993, 0.0046, 0.0587], ["O", "2i", 0.3371, 0.413, 0.425], ["O", "2i", 0.3569, 0.3631, 0.8921], ["O", "2i", 0.3811, 0.2048, 0.6258], ["O", "2i", 0.4272, 0.8662, 0.7881]], "relaxed_in": "r²SCAN", "starting_structure": "a measured one from the Crystallography Open Database"}, "ground_state": {"method": "r²SCAN", "program": "dft", "energy_above_hull_meV_per_atom": 0, "magnetic_order": "none"}, "notes_on_the_results": {"notes": ["Of the sites that DFT relaxed, the cheapest is P1.", "Relaxing moves the nearest atoms: 4 O by between 0.75 Å inwards and 0.28 Å outwards. That counts only the distance from the site, and the whole move is up to 1.54 Å. The distances that shorten by 0.4 Å or more, to under 3.6 Å, are 2 O–O from 2.54 to 1.34 Å, 1 O–Pb from 2.91 to 2.48 Å, 1 O–U from 3.95 to 3.34 Å, 1 O–U from 3.96 to 3.47 Å, 1 O–Pb from 4.87 to 3.40 Å, 1 O–P from 4.19 to 3.20 Å and 3 more, which may include new bonds.", "The crystal's gap in r²SCAN is 2.12 eV, and the vacancy leaves 1.0 empty states in it, about 1.4 eV above the valence band. Further empty levels lie down to about 0.2 eV under the conduction band, and its filled levels lie up to about 0.2 eV above the valence band.", "A learned potential (PET-OMat) gave DFT its first guesses. It also pushed the atoms around this vacancy to look for other minima, and the lowest that it reached in that way led DFT to a higher form. From the undistorted crystal, DFT reached the same energy. 20 further starting structures for DFT had a new bond or two between the vacancy's anions, or one anion moved into the empty site. Those gave no clearly lower form. Also relaxed: P1 from a starting structure with bonded anions, 0.20 eV higher (its largest move is O's 1.59 Å and its shortest new contact is O–O at 1.34 Å); P1 from a pushed guess, 0.42 eV higher (its largest move is O's 1.60 Å, its shortest new contact is O–O at 1.30 Å and its highest filled level lies about 0.4 eV above the valence band); P1 from a starting structure with bonded anions, 0.49 eV higher (its largest move is O's 1.66 Å and its shortest new contact is O–O at 1.32 Å); P2 from a pushed guess, 0.50 eV higher; P2 from its first guess, 0.53 eV higher; P2 from the undistorted crystal, 0.65 eV higher; P1 from a starting structure with an anion in the empty site, 0.83 eV higher; P2 from a starting structure with an anion in the empty site, 1.02 eV higher; P1 from a starting structure with an anion in the empty site, 1.08 eV higher; P2 from a starting structure with an anion in the empty site, 1.20 eV higher; P2 from a starting structure with bonded anions, 1.25 eV higher; P2 from a starting structure with bonded anions, 1.28 eV higher; and 1 more."]}, "run_times": {"this_property": ["The learned potential PET-OMat, relaxations of a supercell with a vacancy (89 atoms, 2 defect positions): 4.4 min on 16 vCPUs (Intel Xeon).", "r²SCAN relaxation in a fixed cell, 53 runs (6 k-points): from 42 s (90 atoms, 8 steps) to 6.1 min (89 atoms, spin-polarised, 21 steps) on 16 vCPUs (AMD EPYC), summing to 1.8 h.", "r²SCAN single point, 56 runs: from 12 s (30 atoms, 36 k-points) to 2.0 min (89 atoms, 6 k-points, spin-polarised) on 16 vCPUs (AMD EPYC), summing to 52 min.", "r²SCAN single point (30 atoms, 18 k-points): 21 s on 4 vCPUs (AMD EPYC).", "Together these used 43 vCPU-hours.", "Its runs, timed or not, include those on the perfect crystal, but not any shared ones behind its element's energy."]}}